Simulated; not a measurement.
{"formula": "Rb2NaVF6", "space_group": "R-3m", "property": "lattice thermal conductivity", "of": {"temperature_K": 600}, "method": {"name": "the phonons' Boltzmann equation with three-phonon, four-phonon and isotope scattering but none by spins, and wave-like tunnelling between branches, on forces from r²SCAN+U", "program": "The DFT code, phono3py 4.13 and FourPhonon 1.3, with our own scripts for the force constants", "known_error": "Our test against measurement left out runs that failed such a check."}, "notes": ["The forces are those of the ferromagnetic state that was calculated, at 0 K. Heat that the spins carry is left out, and so is their scattering of phonons. That scattering would lower the lattice's part, above all where the spins are disordered. In our test at 300 K, MnF₂, MnO and MnTe, and NiO and Fe₂O₃ with a U, came out at 0.7 to 1.4 times their measured conductivities, but Cr₂O₃ at 3.4 times.", "Wavevectors q are in the reciprocal axes of the conventional cell.", "The remaining notes are on the crystal's structure and ground state.", "In our tests on five chlorides and bromides, the gap in r²SCAN with a U was up to 1.5 eV too narrow. We have tested no fluoride, whose gap may be several eV too narrow.", "r²SCAN+U can choose the wrong magnetic order, or give one to a crystal that really has none.", "With a U, an order of the d orbitals can distort a crystal far more than it really does."], "caution": "Some of these results are doubtful; see the notes after them.", "structure": {"cell": {"a": 5.963, "c": 14.672}, "sites": [["Rb", "6c", 0, 0, 0.2492], ["Na", "3a", 0, 0, 0], ["V", "3b", 0, 0, 0.5], ["F", "18h", 0.1539, 0.8461, 0.577]], "relaxed_in": "r²SCAN+U (U = 1 eV on V)", "starting_structure": "a measured one from the Crystallography Open Database"}, "values": {"conductivity_W_per_m_K": null}, "ground_state": {"method": "r²SCAN+U", "program": "dft", "energy_above_hull_meV_per_atom": 0, "magnetic_order": "ferromagnetic", "kind_of_order_is_decided_in_this_method": false}, "notes_on_the_results": {"notes": ["Those differ slightly, which adds to the error of any difference between the runs, and can by itself fail a check.", "The conductivity isn't settled, since the fitted force constants miss the harmonic forces by 6.4%, where the limit is 5%. That is a failure of the fit, which in a magnet or a metal can come of the electrons changing their state as the atoms move.", "The fitted force constants miss the cubic forces by 31.4%, where the limit is 25%. That is a failure of the fit, which in a magnet or a metal can come of the electrons changing their state as the atoms move. In displacements as large as thermal motion's at 600 K the cubic forces are 32.8% of the harmonic ones, and we trust force constants of the lattice at rest only up to 30%. Its phonons' widths are on average 15.0% of their frequencies, where we trust this perturbation theory only up to 8%. Without four-phonon scattering, whose calculated rates are unsure once they are so high, the mean width would be 9.7%. The solution itself came to 1.00 W/(m K), as a mean over directions. That and the figures below may be far off, and count as no values. In our tests, crystals that were too anharmonic mostly came out at 0.4 to 0.9 times their measured conductivities, but CuI at 4 times. The force constants were fitted to the forces in 96 randomly displaced supercells, with Born charges found by perturbation theory with PBEsol+U, on the crystal as relaxed in that, with a U of 2.4 eV on V.", "By direction, the solution came to 1.02 W/(m K) in the plane of a and b, and 0.96 along c.", "The heat capacity is 2.66 MJ/(m³ K). In displacements as large as classical thermal motion's, the cubic forces are 33% of the harmonic ones. The strongest bonds set that figure, which says little of a loosely held atom. Over all the modes, most of which carry little heat, the phonons' widths are on average 15.0% of their frequencies, and would be 9.7% without four-phonon scattering. Four-phonon collisions make 22% of the scattering of those that carry the heat.", "Half of the heat is carried by phonons below 55 cm⁻¹, and nine tenths below 247, in a spectrum that reaches 561 and whose widest gap runs from 392 to 478. Half is carried by free paths of over 5.1 nm, in modes that hold 1.1% of the heat capacity. Half is carried by phonons that are faster than 2.3 km/s, and half by those that live longer than 2.1 ps. These medians follow whichever modes still carry the heat, so more scattering can raise them.", "By frequency, in steps of 50 cm⁻¹ from zero, the shares of the heat are 46, 34, 7, 0, 4, 4 and 2%, with 3% above 350. By branch, counted from the lowest at each wavevector, the first 6 carry 21, 26, 30, 1, 0 and 1%, and the other 24 together 21%.", "These are the 8 modes with the largest shares of the heat on this mesh of 1,215 wavevectors, each with its number of equivalent wavevectors, its frequency, speed and lifetime, and their joint share: branch 3 at q = (1/9, 0, 0), ×6, 33 cm⁻¹, 4.4 km/s, 7.0 ps, 6.0%; branch 3 at q = (1/9, 0, 1/5), ×6, 38 cm⁻¹, 4.3 km/s, 5.9 ps, 3.8%; branch 3 at q = (0, 1/9, 1/5), ×6, 37 cm⁻¹, 4.1 km/s, 4.2 ps, 2.5%; branch 2 at q = (1/9, 0, 0), ×6, 20 cm⁻¹, 2.7 km/s, 6.8 ps, 2.1%; branch 3 at q = (1/9, 1/9, 1/5), ×12, 57 cm⁻¹, 3.7 km/s, 2.6 ps, 2.0%; branch 3 at q = (0, 0, 1/5), ×2, 21 cm⁻¹, 4.5 km/s, 10 ps, 1.8%; branch 1 at q = (1/9, 0, 0), ×6, 17 cm⁻¹, 2.4 km/s, 5.2 ps, 1.3%; branch 2 at q = (0, 1/9, 1/5), ×6, 22 cm⁻¹, 2.6 km/s, 5.3 ps, 1.2%. The modes nearest Γ also stand for the longer waves that the mesh misses, so their shares, and those of the lowest frequencies, depend on the mesh. The four-phonon rates are sampled at random, so the lifetime and share of a mode that is scattered mostly that way can be far off.", "It would be 21% higher without four-phonon scattering, the same with one isotope of each element, and the same by relaxation times, which treat every collision as resisting the flow. Tunnelling between modes gives 37% of it, or 0.37 W/(m K), which is left out of the shares of the heat above. Our own correction for the longest sound waves, which phono3py's mesh samples poorly, gives 7% of the conductivity. In grains of 100 nm, whose walls scatter every phonon, it is 0.94 W/(m K), or 94% as much. That includes 0.37 W/(m K) of tunnelling, which was calculated again with the walls' scattering added to the modes' widths. Of the heat in those grains, tunnelling aside, half is carried below 56 cm⁻¹ and nine tenths below 254, and the lowest three branches carry 75%. With tunnelling, the conductivity within such a grain is 0.96 W/(m K) along a, 0.96 along b and 0.91 along c. Tunnelling isn't calculated again for the mean values without four-phonon scattering and with one isotope of each element, but is held at 0.37 W/(m K).", "By the fitted force constants, the lowest optical mode at Γ is 89 cm⁻¹, with 77% of its kinetic energy on F and 23% on Rb; and the lowest mode of the waves that double the cell, at q = (0, 0, 3/2), is 67 cm⁻¹, moving the atoms mostly perpendicular to c, with 71% of its kinetic energy on Rb and 19% on F. A mode can be low because its atoms are heavy, so these shares needn't show which atom is held most loosely.", "At 600 K its phonons are strongly damped. Heat then also shifts their frequencies, which is left out, and can change the value by a third or more.", "A separate calculation of its harmonic spectrum, by frozen waves, found no imaginary mode at its own wavevectors.", "The remaining notes are on the crystal's structure and ground state.", "The crystal's structure is within 0.1 Å of space group Fm-3m.", "The crystal's relaxation began in space group Fm-3m with 10 atoms in the primitive cell, and didn't keep that symmetry.", "The magnetic order is undecided, since the lowest states are too close to rank with confidence.", "The gap depends on the order: in r²SCAN+U and on the same k-points, another state, with opposed spins and no net moment, has a gap that is 0.06 eV wider."]}, "run_times": {"this_property": ["Drawing of randomly displaced supercells: 1 s on 4 vCPUs (AMD EPYC).", "r²SCAN+U single point, 95 runs (spin-polarised): from 23 s (30 atoms, 12 k-points) to 3.1 min (40 atoms, 12 k-points) on 16 vCPUs (AMD EPYC), summing to 1.7 h.", "r²SCAN+U single point, 5 runs (spin-polarised): from 4.9 min (30 atoms, 12 k-points) to 20 min (50 atoms, 12 k-points) on 16 vCPUs (AMD EPYC), summing to 60 min.", "PBEsol+U single point, 4 runs (10 atoms, spin-polarised): from 5 s to 7 s (both of those: 4×4×4 k-mesh) on 4 vCPUs (AMD EPYC), summing to 24 s.", "PBEsol+U search for the lowest filling of the orbitals, 2 runs (10 atoms, 16 k-points, spin-polarised, light settings): 3 to 10 s each on 4 vCPUs (AMD EPYC).", "PBEsol+U relaxation (10 atoms, 4×4×4 k-mesh, spin-polarised, 5 steps): 10 s on 4 vCPUs (AMD EPYC).", "PBEsol+U relaxation (10 atoms, 320 k-points, spin-polarised, 2 steps): 9 s on 16 vCPUs (AMD EPYC).", "PBEsol+U single point with band energies, 2 runs (10 atoms, 320 k-points, spin-polarised): 15 s (bands at 20 k-points) and 24 s (bands at 60 k-points) on 4 vCPUs (AMD EPYC).", "PBEsol+U DFPT permittivity and Born charges with their ground state (10 atoms, 98 k-points, further k-points of its own for the field's response, spin-polarised): 28 s on 16 vCPUs (AMD EPYC).", "phono3py and FourPhonon, phonon Boltzmann transport with three-phonon scattering and randomly sampled four-phonon processes, after a fit of force constants to given forces (10 atoms, 1,215 three-phonon q-points): 2.6 min on 16 vCPUs (AMD EPYC).", "Together these used 44 vCPU-hours."]}}